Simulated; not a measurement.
{"material": "P4/nmm LaOBr(001) on P6₃/mmc Ru(10-10)", "what": "A dielectric film's permittivity, and the inverse capacitance of its ideal interface, calculated in r²SCAN+rVV10", "check_against_measurements": "The interface capacitance from this method failed its check against measurements, so it is only an ideal, abrupt interface's and shouldn't be taken for a real device's. On six measured capacitors it did worse than guessing, being about 60 m²/F too low for two of amorphous Al₂O₃, for which sapphire stood in, and from 7 too low to 9 too high for the others. The permittivities were far better than guessing, but also missed the bars that were set beforehand: the static one through a few crystals with soft modes, and the electronic one narrowly.", "cell": {"method": "Both lattices are from r²SCAN+rVV10 in VASP, and the electrode is strained to fit the film. This is the pair's smallest fit, whose faces needn't be those that would grow. The learned potential PET-MAD, with D3's dispersion, relaxed 32 placings and chose the endings and how the two lie. r²SCAN+rVV10 in our DFT code then relaxed the stack to 0.01 eV/Å, within any symmetry that it nearly had, and with the electrode's last 3 Å held where that potential left it. The DFT runs have no spin. It wasn't searched for unstable modes, and nothing tests whether the two would react.", "film": {"bulk_lattice_lengths_A": [4.143, 4.143, 7.401], "atoms": 60, "thickness_between_outer_atoms_A": 35.1, "plane_at_the_interface_before_relaxing": "2 Br"}, "electrode": {"bulk_lattice_lengths_A": [2.699, 2.699, 4.267], "atoms": 30, "thickness_between_outer_atoms_A": 9.9, "plane_at_the_interface_before_relaxing": "3 Ru", "strain_in_the_plane": "+2.3% and −2.9%"}, "shortest_distance_across": "2.53 Å, from the electrode's Ru to the film's Br"}, "definitions": "The permittivity is along the film's normal. For a film of thickness t, 1/C per area is t/(ε ε₀) plus this one interface's inverse capacitance, and a capacitor's other interface adds its own. t counts from where the film would begin if all its atoms had the density of its middle, and each Å by which that plane is moved into the film adds 11.29/ε m²/F. A negative value only means that the film acts thinner than t. The added oxide thickness is the same quantity in Å of SiO₂. The electrode's imperfect screening is included. A small part of that, the Fermi level's rise within its bands, was worked out from its levels outside the program. Here t counts from 1.35 Å above the electrode's highest atom. Our DFT code's own output counts t from the input's dielectric_boundary, midway between the two sides, and lacks that small part, so it prints another value.", "with_relaxed_ions": {"method": "r²SCAN+rVV10, on 6×3 k-points with 0.15 eV of Gaussian smearing. A charged sheet over the film draws in 3×10¹² electrons per cm², and the values come from a straight line through the potential's change in the film. The ions relax in its field, at 0 K, with the film free along its normal and in shear but clamped in its plane. Constant forces cancel those that the first relaxation left.", "program": "Our DFT code (PAW, 500 eV)", "known_error": "The permittivity was a median of 4% from measurements at room temperature, on 39 crystals, but four of the five measured above 30 came out 18 to 110% too high. The inverse capacitance failed its check, and in trials on about 40 stacks a thicker film, a tighter relaxation or an electrode's finer k-mesh moved it by up to 0.8 m²/F, but for one that then fell into another structure. Along one direction, this crystal's permittivity was 37% too high in a stack and 23% in the bulk.", "errors_from_the_lines_bend_and_any_leak_alone": {"permittivity": 0.04, "inverse_capacitance_m2_per_F": 0.06}, "static_permittivity": 11.1, "inverse_interface_capacitance_m2_per_F": -0.4, "added_oxide_thickness_A": -0.1}, "with_frozen_ions": {"method": "r²SCAN+rVV10, on 6×3 k-points with 0.15 eV of Gaussian smearing. A charged sheet over the film draws in 3×10¹² electrons per cm², and the values come from a straight line through the potential's change in the film. The ions are frozen.", "program": "Our DFT code (PAW, 500 eV)", "known_error": "The permittivity was 5% too high on average, against 36 measured crystals. This inverse capacitance wasn't compared with measurements. A k-mesh twice as fine moved it by up to 0.3 m²/F on ten electrodes. VASP repeated it within 0.5 on five of the six stacks that had a value in both codes.", "errors_from_the_lines_bend_and_any_leak_alone": {"permittivity": 0.003, "inverse_capacitance_m2_per_F": 0.03}, "electronic_permittivity": 4.27, "inverse_interface_capacitance_m2_per_F": -1.6, "added_oxide_thickness_A": -0.5}, "bulk_crystal": {"method": "The dielectric response of the film's bulk crystal in r²SCAN+rVV10, along the film's normal, at 0 K and in a fixed cell", "program": "our DFT code", "known_error": "Against measurements, the electronic value was 5% too high on average (41 crystals). The static one was a median of 5% off (43), but up to 60% too high where a mode is soft, and over three times too high in rutile.", "pressure_at_this_lattice_GPa": 0.1, "static_permittivity": 11.1, "electronic_permittivity": 4.27}, "structure": {"about": "As relaxed above. The first 60 atoms are the film's.", "cell_in_the_plane_A": [[4.143, 0.0], [0.0, 8.287]], "symbols": "Br La O O La Br Br La O O La Br Br La O O La Br Br La O O La Br Br La O O La Br Br La O O La Br Br La O O La Br Br La O O La Br Br La O O La Br Br La O O La Br Ru Ru Ru Ru Ru Ru Ru Ru Ru Ru Ru Ru Ru Ru Ru Ru Ru Ru Ru Ru Ru Ru Ru Ru Ru Ru Ru Ru Ru Ru", "positions_A": "2.04 0.00 53.43; -0.03 2.08 51.85; -0.03 0.00 50.65; 2.04 2.08 50.65; 2.04 0.00 49.46; -0.03 2.08 47.96; 2.04 0.00 45.92; -0.03 2.08 44.43; -0.03 0.00 43.24; 2.04 2.08 43.24; 2.04 0.00 42.04; -0.03 2.08 40.55; 2.03 0.00 38.51; -0.04 2.08 37.02; -0.04 0.00 35.82; 2.03 2.08 35.82; 2.03 0.00 34.62; -0.04 2.08 33.13; 2.02 0.00 31.09; -0.05 2.08 29.60; -0.05 0.00 28.41; 2.02 2.08 28.40; 2.02 0.00 27.21; -0.06 2.08 25.72; 2.01 0.00 23.68; -0.07 2.08 22.19; -0.07 8.28 20.99; 2.00 2.08 21.01; 2.00 0.00 19.79; -0.07 2.08 18.46; 2.04 4.15 53.43; -0.03 6.22 51.85; -0.03 4.15 50.65; 2.04 6.22 50.65; 2.04 4.15 49.46; -0.03 6.22 47.96; 2.04 4.15 45.92; -0.03 6.22 44.43; -0.03 4.15 43.24; 2.04 6.22 43.24; 2.04 4.15 42.04; -0.03 6.22 40.55; 2.03 4.15 38.51; -0.04 6.22 37.02; -0.04 4.15 35.82; 2.03 6.22 35.82; 2.03 4.15 34.62; -0.04 6.22 33.13; 2.02 4.15 31.09; -0.05 6.22 29.60; -0.05 4.15 28.41; 2.02 6.22 28.41; 2.02 4.15 27.21; -0.06 6.22 25.72; 2.01 4.15 23.68; -0.07 6.22 22.19; -0.07 4.16 20.99; 2.00 6.22 20.98; 2.00 4.15 19.79; 4.06 6.22 18.28; 1.89 6.22 6.00; 3.97 4.84 6.67; 1.90 4.84 8.21; 3.97 3.46 8.98; 1.90 6.22 10.56; 3.97 4.84 11.33; 1.90 4.84 12.92; 3.97 3.46 13.69; 1.90 6.22 15.19; 3.97 4.84 15.93; 1.89 0.69 6.00; 3.97 7.60 6.67; 1.90 7.60 8.21; 3.97 6.22 8.98; 1.90 0.69 10.56; 3.97 7.60 11.33; 1.90 7.60 12.92; 3.97 6.22 13.67; 1.90 0.69 15.21; 3.97 7.60 15.93; 1.89 3.46 6.00; 3.97 2.08 6.67; 1.90 2.08 8.21; 3.97 0.69 8.98; 1.90 3.46 10.56; 3.97 2.08 11.32; 1.90 2.08 12.92; 3.97 0.69 13.69; 1.90 3.46 15.21; 3.97 2.08 15.93"}, "run_times": ["structure search with the learned potential PET-MAD and D3 (90 atoms): 92 s on 16 vCPUs (AMD EPYC).", "r²SCAN+rVV10 relaxation of the stack in our DFT code (90 atoms): 486 s on 16 vCPUs (AMD EPYC).", "r²SCAN+rVV10 gating of the stack with frozen ions in our DFT code (90 atoms): 615 s on 16 vCPUs (AMD EPYC).", "r²SCAN+rVV10 gating of the stack with relaxed ions in our DFT code (90 atoms): 2,547 s on 32 vCPUs (AMD EPYC).", "r²SCAN+rVV10 dielectric response of the bulk crystal in our DFT code (6 atoms): 66 s on 16 vCPUs (Intel Xeon)."]}